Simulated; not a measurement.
{"formula": "Ca2AlTiSi2O9F", "space_group": "P1", "property": "orbital make-up of the electronic states", "method": {"name": "r²SCAN, with Löwdin's projections of the states", "program": "our DFT code", "known_error": "In our tests on 61 crystals, our DFT code and VASP agreed within 0.05 eV on a centre and 1 point on a share nine times in ten, but another choice of orbitals often changes a share by 10 to 60% of itself, and typically moves a centre by 0.1 eV, or by 0.3 for an early metal's d and 0.7 for a metal's p."}, "notes": ["Our DFT code projects the states on free atoms' orbitals, made orthogonal by Löwdin's method, and our own script averages over energy, so counts and shares are approximate.", "A shell's centre is the mean energy of the middle 80% of its filled states, over all its element's atoms, and its marks are the means around their 10% and 90% points. Its count includes its share of the bonds, so a formally empty shell has one too.", "What a shell has below the lowest energy that is counted, as in the 2s bands of N, O and F, is left out, so its count can be short.", "Energies are from the valence-band top, and states are counted down to −12 eV. A shell may have gaps between its marks, so its centre is a mean and needn't be a level. Weight in a distant band can pull a mark far out, and the centre too.", "The shares of the highest filled and the lowest empty state are means over any states that are degenerate with them. Those within 0.3 eV can differ, since a flatter band nearby can outweigh that state.", "The rest of the states lies in shells that aren't named, such as most elements' outer s, or in no orbital, as between the atoms. Most metals' empty p shells aren't projected on, so their neighbours' counts and shares take in part of that weight.", "The empty d shell of Ca is projected on for the shares, and not for the counts.", "The d shell of Ca is wide enough to take in part of the neighbours' states, so its weight in the filled states can be too high.", "The remaining notes are on the crystal's structure and ground state.", "In a wide-gap oxide of Ti, V, Nb, Ta, Mo or W, the gap in r²SCAN is typically 0 to 15% below the measured edge of absorption, by our tests."], "caution": "The crystal's structure or ground state is in some doubt; see the notes after the results.", "values": {"filled_shells": {"Al 3p": {"electrons_per_atom": 0.6, "centre_eV": -4.18, "lower_mark_eV": -6.0, "upper_mark_eV": -2.0}, "Ti 3d": {"electrons_per_atom": 2.0, "centre_eV": -3.15, "lower_mark_eV": -5.3, "upper_mark_eV": -1.1}, "Si 3p": {"electrons_per_atom": 0.9, "centre_eV": -3.82, "lower_mark_eV": -4.9, "upper_mark_eV": -1.9}, "O 2p": {"electrons_per_atom": 5.1, "centre_eV": -2.19, "lower_mark_eV": -4.9, "upper_mark_eV": -0.4}, "F 2p": {"electrons_per_atom": 5.7, "centre_eV": -4.37, "lower_mark_eV": -6.1, "upper_mark_eV": -2.2}}, "shares_within_0.3_eV_of_the_valence_band_top_percent": {"O 2p": 95, "Ca 3d": 2, "Ti 3d": 1, "the rest": 2}, "shares_within_0.3_eV_of_the_conduction_band_bottom_percent": {"Ti 3d": 83, "O 2p": 12, "Si 3p": 2, "Ca 3d": 1, "the rest": 3}, "shares_of_the_highest_filled_state_percent": {"O 2p": 94, "Ca 3d": 3, "Ti 3d": 2, "the rest": 1}, "shares_of_the_lowest_empty_state_percent": {"Ti 3d": 85, "O 2p": 8, "Si 3p": 3, "Ca 3d": 1, "the rest": 3}}, "structure": {"cell": {"a": 5.358, "b": 5.423, "c": 7.043, "alpha": 104.78, "beta": 104.12, "gamma": 105.8}, "sites": [["Ca", "1a", 0, 0, 0], ["Ca", "1a", 0.3387, 0.6746, 0.5297], ["Al", "1a", 0.6697, 0.3357, 0.7703], ["Ti", "1a", 0.6754, 0.3291, 0.2452], ["Si", "1a", 0.3473, 0.6474, 0.0104], ["Si", "1a", 0.9886, 0.0255, 0.5226], ["O", "1a", 0.0405, 0.5762, 0.8498], ["O", "1a", 0.2966, 0.0979, 0.6802], ["O", "1a", 0.3574, 0.4466, 0.1506], ["O", "1a", 0.4187, 0.9559, 0.1724], ["O", "1a", 0.5619, 0.6423, 0.8804], ["O", "1a", 0.7423, 0.2687, 0.0132], ["O", "1a", 0.772, 0.0322, 0.6495], ["O", "1a", 0.9148, 0.7136, 0.3686], ["O", "1a", 0.983, 0.2259, 0.3832], ["F", "1a", 0.5948, 0.4032, 0.5255]], "relaxed_in": "r²SCAN", "starting_structure": "a calculated one from the Materials Project"}, "ground_state": {"method": "r²SCAN", "program": "our DFT code", "energy_above_hull_meV_per_atom": 0, "magnetic_order": "none"}, "notes_on_the_results": {"notes": ["The remaining notes are on the crystal's structure and ground state.", "Learned potentials relaxed some other structures of this formula and put them higher, and DFT didn't calculate them, so one may still be lower."]}, "run_times": {"this_property": ["Our DFT code, r²SCAN single point with density of states, 2 runs (16 atoms, 100 k-points, 1,296-point k-mesh for the density of states): 80 to 98 s each on 16 vCPUs (AMD EPYC).", "Of these, the runs added for the analysis of the shells (methods run: r²SCAN) used 21 vCPU-minutes.", "Of these, the runs added for the analysis of the band edges (methods run: r²SCAN) used 26 vCPU-minutes.", "A calculation may also rest on runs that weren't added for it."]}}